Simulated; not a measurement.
{"formula": "NiIr2O6", "space_group": "P4_2/mnm", "property": "Mössbauer parameters", "of": {"nucleus": "193Ir"}, "method": {"name": "r²SCAN", "program": "dft", "known_error": "These runs use the DFT code's usual PAW data, as the ground state did."}, "notes": ["The hyperfine field rests on the calculated magnetic order, leaves out its orbital and dipolar parts, which can be as large, and isn't given as a value. It has hardly been tested at this nucleus, and may be several times off.", "Spin–orbit coupling is left out, which can move the gradients at and beside Ir. In our tests it moved some heavy elements' by next to nothing, and Bi's in Bi₂Se₃ by over half.", "The gradients are those of the magnetic state, whose order, uneven filling of the orbitals or slight distortion can give a site a gradient or an asymmetry that the structure's symmetry forbids.", "The gradient at Ir depends on how its open d shell is filled, which spin–orbit coupling, left out here, can change. In our tests on four salts of Fe with nearly degenerate d orbitals, the splittings were mostly 1.6 to 3 times too large.", "A range runs over a site's atoms, which the magnetic state makes differ.", "The remaining notes are on the crystal's structure and ground state.", "r²SCAN+U can choose the wrong magnetic order, or give one to a crystal that really has none."], "caution": "The crystal's structure or ground state is in some doubt; see the notes after the results.", "structure": {"cell": {"a": 4.478, "c": 9.306}, "sites": [["Ni", "2a", 0, 0, 0], ["Ir", "4e", 0, 0, 0.3321], ["O", "4f", 0.3109, 0.3109, 0], ["O", "8j", 0.3031, 0.3031, 0.3312]], "relaxed_in": "r²SCAN+U (U = 2.4 eV on Ni)", "starting_structure": "a guess, made by putting other elements into another crystal's structure, and relaxing or resizing it with learned potentials"}, "values": {"sites": {"Ir": {"isomer_shift_mm_per_s": {"from": -0.21, "to": -0.14}, "quadrupole_splitting_mm_per_s": {"from": -3.2, "to": -2.96}, "Vzz_1e21_V_per_m2": {"from": -20.7, "to": -19.2}, "asymmetry": 0.06, "Vzz_axis": "along c", "contact_hyperfine_field_T": null}}}, "ground_state": {"method": "r²SCAN+U", "program": "dft", "energy_above_hull_meV_per_atom": 0, "magnetic_order": "ferrimagnetic"}, "notes_on_the_results": {"notes": ["The parameters are for atoms at rest. Velocities are for the γ ray of 73 keV. They are calculated without the U, on the structure and in the magnetic order that r²SCAN+U gave. The splitting has the sign of eQVzz, for the ground level's tabulated quadrupole moment Q of +751 mb (Stone, IAEA, INDC(NDS)-0833, 2021).", "At Ir the calculation gives a contact hyperfine field of −14.9 to +13.7 T, counted as positive along the crystal's net spin moment.", "By Löwdin's projections in the DFT code, Ir's d orbitals hold 6.83 electrons, and dxy + dx²−y² − (dxz + dyz)/2 − dz² is −0.11, with z along the axis of Vzz. These counts move charge from anions to cations, so they compare only between sites with like neighbours, and to about 0.03 electron. A positive imbalance makes Vzz more positive, but uneven p orbitals, which aren't counted, often outweigh it.", "The isomer shift is against Ir metal, from the density at the nucleus by a straight line that is fitted to the measured shifts of 7 sites. So few sites make the known error itself unsure, and five of them are complex ions, which we calculated in salts of our own choice.", "The remaining notes are on the crystal's structure and ground state.", "The electrons with a U may settle in several states, and this is the lowest that a search found in this cell.", "The crystal comes out as a metal with its U, which suits insulators: a U favours moments, and an order of charges or orbitals that would open a gap can be missed.", "We don't give the band gap with spin–orbit coupling, which is in doubt."]}, "run_times": {"this_property": ["r²SCAN single point with electric field gradients (18 atoms, 980 k-points, spin-polarised): 5.2 min on 4 vCPUs (Intel Xeon).", "r²SCAN single point with electric field gradients on a coarser k-mesh as a check (18 atoms, 486 k-points, spin-polarised): 3.5 min on 4 vCPUs (Intel Xeon).", "r²SCAN single point (18 atoms, 75 k-points, spin-polarised): 42 s on 4 vCPUs (AMD EPYC).", "r²SCAN single point, 2 runs (18 atoms, 486 k-points, spin-polarised): 61 to 66 s each on 16 vCPUs (AMD EPYC).", "Together these used 72 vCPU-minutes."]}}